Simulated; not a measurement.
{"formula": "Y8NiTe4Se3", "space_group": "R-3m", "property": "optical response and colour of a metal", "method": {"name": "r²SCAN+rVV10", "program": "dft", "known_error": "In our tests on 21 metals, its reflectance near 633 nm missed the measured one by 4 percentage points in the median, but by 19 to 28 in copper, TiN and AuAl₂, and in an earlier test by 38 in VN."}, "notes": ["The spectrum is that of independent particles, without local fields or spin–orbit coupling. The free electrons' damping isn't calculated, but taken as 0.1 eV. The transitions between bands are smeared by 0.1 eV, and their lifetimes, which would smooth peaks and dips, are left out.", "A reflectance is a flat surface's at normal incidence, and the colour is that of its mirror reflection in daylight. They and ε are means over polarisations. The film is free-standing and has that mean ε, and the sunlight is AM1.5G. The sphere is far smaller than the wavelength, and a value for a range is a mean over photon energy. The dip is the lowest clear local minimum from 390 to 750 nm, and its place is only rough.", "The lowest plasmon is taken as the first energy at which ε₁ rises through zero with an ε₂ under 2, or under 5 if that zero is sharp. The strongest peak of energy loss can lie far higher. Over 8 eV ε₁ often grazes zero, so the plasmon can be many eV wide, and another zero could have counted. Its energy hasn't been tested against measurement."], "structure": {"cell": {"a": 8.35, "c": 20.987}, "sites": [["Y", "6c", 0, 0, 0.2583], ["Y", "18h", 0.1542, 0.8458, 0.071], ["Ni", "3a", 0, 0, 0], ["Te", "3b", 0, 0, 0.5], ["Te", "9d", 0.5, 0, 0.5], ["Se", "9e", 0.5, 0, 0]], "relaxed_in": "r²SCAN+rVV10", "starting_structure": "a calculated one from the Alexandria database"}, "values": {"unscreened_plasma_energy_of_free_electrons_eV": 1.92, "polarisation_of_plasmon_and_onset": "none, as they are those of the mean ε", "lowest_plasmon_eV": 15.95, "interband_onset_eV": null, "reflectance_percent": {"450 nm": 25, "550 nm": 21, "633 nm": 30, "650 nm": 33}, "permittivity_at_633_nm": {"ε1": 0.95, "ε2": 5.8}, "dip_in_reflectance": {"wavelength_nm": 530, "reflectance_percent": 20}, "interband_ε2": {"0.5 eV": 43, "0.75 eV": 29, "1 eV": 18, "1.25 eV": 10, "1.5 eV": 7.9, "2 eV": 5.4, "3 eV": 5.3, "5 eV": 9.3}, "colour_CIELAB": {"L*": 55, "a*": 11, "b*": -3, "C*": 12}, "sunlight_absorbed_by_an_opaque_piece_percent": 60, "daylight_through_a_10_nm_film_percent": 63, "width_of_hyperbolic_range_eV": 0.0, "absorption_of_a_small_sphere_in_water_um2_per_um3": {"400 to 700 nm": 17, "700 to 1350 nm": 13}, "mean_interband_ε2_from_800_to_2500_nm": 20}, "ground_state": {"method": "r²SCAN+rVV10", "program": "dft", "energy_above_hull_meV_per_atom": 15, "magnetic_order": "none"}, "notes_on_the_results": {"notes": ["The mean ε₁ first rises through zero at 1.53 eV, but with an ε₂ of 8.0 that is too damped to count as a plasmon. The lowest zero that is sharp, or has little loss, is the plasmon at 15.95 eV.", "Up to 8 eV, the mean ε₂ of the transitions between bands has a local peak of 10 at 4.7 eV. It is already over 1 at 0.3 eV, the lowest energy that is looked at, so no onset is given. A clear window, in which it stays under 1 just above the plasmon, is looked for only where the plasmon lies under 5 eV.", "Between 0.5 and 5 eV, a small sphere of it in water absorbs with its most prominent peak at 1.92 eV, where its cross-section for each volume is 23 μm² per μm³ and ε is 0.30 + 5.8i for the polarisation that absorbs most. By 5 eV that cross-section has risen further, to 44. The sphere's plasmon needs ε₁ near −3.5 and a small ε₂.", "From 5.92 eV to 6.17 eV, ε₁ is negative for one polarisation and positive for another, and that is the widest of several such stretches. But to count as hyperbolic it has to be larger in size than ε₂ in both, and no such range is 0.05 eV wide. Within that stretch it comes nearest at 6.03 eV, where ε is 0.40 + 7.5i across c and −0.40 + 7.8i along c."]}, "run_times": {"this_property": ["r²SCAN+rVV10 single point with independent-particle optics (16 atoms, 196 k-points, 272 bands, k·p interpolation between the k-points): 1.8 min on 16 vCPUs (AMD EPYC)."]}}